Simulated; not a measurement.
{"formula": "SrRu2Ga2C", "space_group": "P4/mmm", "property": "plasma frequency and Fermi velocity", "method": {"name": "r²SCAN", "program": "The DFT code and BoltzTraP2 26.3.1", "known_error": "In our tests on 28 metals, its plasma frequencies missed the measured ones by 13% in the median and were mostly too high, most of all in the magnets Fe and FeSn, at 1.7 and 2.6 times the measured."}, "notes": ["BoltzTraP2 interpolated the bands from 205 irreducible k-points. The sums over the Fermi surface are at 300 K, without spin–orbit coupling. The plasma frequency is Drude's, unscreened. All electrons are taken to have one mean free path λ, which isn't calculated. Correlations that make electrons heavier are left out."], "structure": {"cell": {"a": 4.1, "c": 5.77}, "sites": [["Sr", "1a", 0, 0, 0], ["Ru", "2e", 0, 0.5, 0.5], ["Ga", "2h", 0.5, 0.5, 0.2282], ["C", "1b", 0, 0, 0.5]], "relaxed_in": "r²SCAN", "starting_structure": "a calculated one, made by putting other elements into a structure from the Materials Project or the Crystallography Open Database and relaxing it with the learned potential PET-OMat"}, "values": {"plasma_frequency_eV": 3.31, "rms_fermi_velocity_1e5_m_per_s": 5.44, "resistivity_times_mean_free_path_1e-16_ohm_m2": 25.6, "lowest_plasma_frequency_eV": 3.17, "highest_plasma_frequency_eV": 3.37, "resistivity_times_mean_free_path_along_best_axis_1e-16_ohm_m2": 23.2, "resistivity_times_mean_free_path_along_worst_axis_1e-16_ohm_m2": 32.0}, "ground_state": {"method": "r²SCAN", "program": "dft", "energy_above_hull_meV_per_atom": 0, "magnetic_order": "none"}, "notes_on_the_results": {"notes": ["The plasma frequency is 3.37 eV in the ab plane and 3.17 along c, with a root mean square of 3.31. On their own k-mesh, these sums have 0.23 states per eV and atom at the Fermi level.", "The resistivity times λ is 23.2 × 10⁻¹⁶ Ω m² in the ab plane and 32.0 along c, with a harmonic mean of 25.6."]}, "run_times": {"this_property": ["r²SCAN single point with band energies, 3 runs (6 atoms, 490 k-points): from 8 s (bands at 84 k-points) to 18 s (bands at 320 k-points) on 4 vCPUs (AMD EPYC), summing to 37 s.", "BoltzTraP2, band interpolation and Boltzmann transport, 2 runs (6 atoms, 2 bands): 5 s (84 irreducible k-points) and 6 s (205 irreducible k-points) on 4 vCPUs (AMD EPYC).", "Together these used 3.2 vCPU-minutes."]}}